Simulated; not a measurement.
{"formula": "UHf3Se8", "space_group": "C2/m", "property": "Bader charges", "method": {"name": "r²SCAN+rVV10, with Bader's analysis of the density", "program": "our DFT code", "known_error": "In our tests on over 100 crystals, our DFT code's and VASP's mean charges of an element differed by 0.01 e in the median, and by about 0.3 e at most, in perchlorates, where our DFT code's match a calculation with all the electrons."}, "notes": ["Sites are numbered by element in the order of the structure's list, and are given only where an element's atoms differ by 0.05 e or more.", "A Bader charge is not an oxidation state: in a salt it's usually smaller, and in an alloy it also counts how the atoms share the space.", "Our own script averages the atoms' charges, and gives any maximum of the density on a bond between two like atoms of a non-metal or metalloid to those atoms.", "Electrons between the atoms, as in an electride, count as an atom's unless the density has a maximum there.", "The values leave out spin–orbit coupling.", "The remaining notes are on the crystal's structure and ground state.", "A partly filled 5f shell has several states in r²SCAN, and a calculation can end in one that is up to 0.1 eV per atom above the lowest, with another gap and another ranking of the magnetic orders.", "The ground state's moments on uranium are the spins alone, without the orbital moments that spin–orbit coupling brings. The real moments on uranium, and their order, may be quite different, or they may vanish.", "r²SCAN puts the filled 5f levels of uranium too high and the empty ones too low, which can close a gap.", "r²SCAN+rVV10 can give a metal moments that are too large, or that the real one lacks, and can choose the wrong order."], "values": {"mean_charges_e": {"U": 1.94, "Hf": 2.08, "Se": -1.02}, "charges_of_unlike_sites_e": {"Se1": -1.01, "Se2": -1.07, "Se3": -1.01}, "mean_basin_volumes_Å3": {"U": 19.9, "Hf": 13.3, "Se": 33.1}}, "structure": {"cell": {"a": 13.334, "b": 7.719, "c": 7.724, "beta": 125.19}, "sites": [["U", "2a", 0, 0, 0], ["Hf", "2b", 0, 0.5, 0], ["Hf", "4e", 0.25, 0.25, 0], ["Se", "4i", 0.2565, 0, 0.2459], ["Se", "4i", 0.2523, 0, 0.7579], ["Se", "8j", 0.0051, 0.2619, 0.754]], "relaxed_in": "r²SCAN+rVV10", "starting_structure": "a calculated one from the Alexandria database"}, "ground_state": {"method": "r²SCAN+rVV10", "program": "our DFT code", "energy_above_hull_meV_per_atom": 43, "magnetic_order": "antiferromagnetic"}, "notes_on_the_results": {"notes": ["The remaining notes are on the crystal's structure and ground state.", "The crystal's structure is within 0.1 Å of space group R-3m."]}, "run_times": {"this_property": ["Our DFT code, r²SCAN+rVV10 single point with Bader charges (24 atoms, 192 k-points, spin-polarised): 20 min on 32 vCPUs (Intel Xeon)."]}}